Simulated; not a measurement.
{"stack_from_the_bottom_up": "Mo(110) | about 3 C atoms per nm² | Mo(110)", "subject": "The electrical resistance and the adhesion of a join that holds foreign atoms, such as an etch, a precursor or the air leaves, as at the floor of a via in a chip's wiring.", "series": ["Conductors on both sides of about 3 C atoms per nm² (what changes is the conductor)", "C between two crystals of Mo(110) (what changes is its amount)", "About 3 foreign atoms per nm² between two crystals of Mo(110) (what changes is their element)"], "method": {"structure": "Plane-wave PAW r²SCAN in our DFT code, at 0 K, with a smooth cutoff centred on 450 eV and no spin–orbit coupling. The slab has 82 atoms and 56 Å², with vacuum beyond it and a dipole correction. Its crystals share one plane lattice, at which each bulk was relaxed along the normal. Each lead's outer planes keep that bulk's spacing, and the upper ones move as one block. The rest was relaxed with 14 k-points in the plane and 0.2 eV of Gaussian smearing, without spin.", "search": "The learned potentials PET-MAD-XS and PET-MAD proposed forms, in 720 relaxations and short anneals. Those varied each crystal's translation and twin, the foreign atoms' places, and the number of each lead's atoms at its face (by whole formula units), which come from or go to its bulk. 4 of 4 independent searches ended within 0.01 J/m² of PET-MAD's lowest. r²SCAN relaxed 10 forms, and the lowest that kept both leads' crystals whole is given. The faces, their orientation and the repeat were chosen, and the foreign atoms were kept at the join and from forming a gas's molecules, so their loss wasn't tried.", "resistance": "Landauer transmission at zero bias between two semi-infinite perfect crystals, from plane-wave PAW DFT in our DFT code, in r²SCAN, PBEsol and LAK (the meta-GGA of Lebeda, Aschebrock and Kümmel), all on one structure. The junction's potential comes from a slab of 162 atoms, with about 15 Å or more of each crystal, k-points that span 38 Å or more, a Gaussian smearing of 0.1 eV and no search for lower electronic states. Each crystal's potential comes from a bulk run of its own. The plane waves fade out smoothly around 450 eV in r²SCAN, 390 eV in PBEsol and 570 eV in LAK. The conductance per area, G, is averaged over the electrons' energies at 300 K, with the atoms at rest, and is summed over 100 inequivalent k-points in r²SCAN, on a fixed mesh of 14×14. With G₁ and G₂ the perfect crystals' ballistic conductances, the specific resistance is 1/G − (1/G₁ + 1/G₂)/2, a formula that takes the arriving electrons' directions to be randomised. 1 fΩ m² is 10⁻¹⁵ Ω m².", "adhesion": "The work of separation is the least that was found for a cut at the join, with the foreign atoms free to take any place on either face, so a fast crack may need more. The leads' atoms only relax after each such move, though that can rebuild a face. None comes from or goes to the bulk on parting, so the faces keep any vacancies of the join. The potentials relaxed 690 partings, and r²SCAN their best 6. Those came from two independent searches, whose works agreed within 0.01 J/m². They tried other places for the foreign atoms only in cuts that ran among them or within about a plane of the nearest, though then from any depth, and only relaxed the other cuts. Each half keeps the stack's plane lattice, and was shaken and relaxed by r²SCAN, with no other search for reconstructions. The energies are single points with 32 k-points and 0.15 eV of smearing, extrapolated to none, each with a search for lower electronic states, which tries other magnetic orders in r²SCAN only. PBEsol and RPBE use r²SCAN's structures, scaled evenly to their own mean volume of the two leads."}, "checks_and_errors": {"resistance": "This method missed its lab check. On sharp joins of 27 pairs of elemental metals, the main method differed from the resistances measured in cold, mostly sputtered multilayers by a factor of 1.8 on average, with 16 too high, and several off by over threefold. A magnet counted by a quarter of the sum of its two spins' resistances. Without the 4 pairs that mix most in those samples the mean factor was 1.6. Where two pairs' measurements differ by over 75%, it ordered them rightly 83% of the time. Through a layer of h-BN it was many orders of magnitude under the one measurement, whose transferred sheet may not have been in clean contact. We found no usable measurement for a conducting liner, a residue or a compound's join. As a second code, SIESTA with TBtrans repeated 88 of our smaller junctions in PBEsol, on the same structures and by the same formula. Of those, 53 had a liner or residue, and 81 were drawn at random. It gave no result on 2 more. It hadn't finished 2 more. Our DFT code's whole resistance differed from SIESTA's by a median 1.9%, and by at most 17%.", "adhesion": "Works of adhesion missed our lab check, on 12 similar pairs, nearly all with Cu. Clean cells at 0 K differed from the measurements, most of which were made hot, by 99% of their size on average (10 too high).", "our_tests_of_these_stacks": "In 12 stacks, longer leads with refined k-points moved the resistance by under 4%, but by 9% through graphene. In eight, denser k-points moved the work by under 1%. The structure is far less sure. Nearly tied forms have differed twofold in resistance. In ten such joins a repeat of 1.6 to 2 times the area, with nearly the same amount, changed the resistance by a median 11% and by up to 33%. It changed the work by a median 11% and by up to 43%, except that the weakest join's doubled. Those changes include any misses of the searches. In 12 drawn at random, a search of twice the effort from another seed ended over 0.01 J/m² lower twice and higher twice, by up to 0.09 J/m² (about 4% of a typical work). ", "limits": "A join with foreign atoms is in the lowest form that was found with the conductors' faces free to rearrange, and not as a process would leave it. Leads of one conductor are aligned or twinned, so their clean join has no ordinary grain boundary and little or no resistance, whereas two conductors' has its own. The repeat is too small for wide islands. Semilocal functionals can make an oxide or a halide conduct too well."}, "layers_in_r²SCAN": {"lower Mo": {"crystal": "bcc", "surface_cells": 8, "principal_strains_in_the_plane_percent": [0.0, 0.0], "strain_along_the_normal_percent": 0.0}, "C": {"atoms": {"C": 2}, "atoms_per_nm2": 3.6, "range_of_their_heights_A": 0.01}, "upper Mo": {"crystal": "bcc", "surface_cells": 8, "principal_strains_in_the_plane_percent": [0.0, 0.0], "strain_along_the_normal_percent": 0.0, "least_angle_between_its_closest_rows_and_those_of_the_crystal_below_deg": 0}, "the_conductor's_atoms_at_the_join_beyond_two_perfect_faces": 0}, "resistance": {"by_method": {"r²SCAN": {"conductance_per_fOhm_m2": 0.7894, "perfect_crystal's_ballistic_conductance_per_fOhm_m2": 1.16, "percent_of_channels_reflected": 31.8, "change_in_the_resistance_on_every_other_k_point_percent": -0.9}, "PBEsol": {"conductance_per_fOhm_m2": 0.8199, "perfect_crystal's_ballistic_conductance_per_fOhm_m2": 1.19, "percent_of_channels_reflected": 31.3, "change_in_the_resistance_on_every_other_k_point_percent": -0.6}, "LAK": {"conductance_per_fOhm_m2": 0.752, "perfect_crystal's_ballistic_conductance_per_fOhm_m2": 1.12, "percent_of_channels_reflected": 32.6, "change_in_the_resistance_on_every_other_k_point_percent": -1.7}}, "range_across_methods_as_percent_of_their_mean": 12.8, "what_it_adds_to_a_via_of_10_by_10_nm_in_r²SCAN_ohm": 4.03}, "adhesion": {"the weakest cut": {"work_of_separation_J_m2": {"r²SCAN": 5.44, "PBEsol": 5.74, "RPBE": 4.72}, "C_atoms_on_each_half": {"lower": 0, "upper": 2}, "outer_layers_of_each_relaxed_half_ending_at_its_face": {"lower": "8 Mo / 8 Mo", "upper": "8 Mo / 8 Mo / 2 C"}, "work_functions_of_the_parted_faces_in_r²SCAN_eV": {"lower half": 4.52, "upper half": 5.08}}}, "other_low_forms": [{"r²SCAN_energy_over_the_given_form_J_m2": 0.01, "r²SCAN_specific_resistance_fOhm_m2": 0.41}, {"r²SCAN_energy_over_the_given_form_J_m2": 0.016, "r²SCAN_specific_resistance_fOhm_m2": 0.506}], "with_copper_for_comparison": {"Cu(111) | about 3 C atoms per nm² | Cu(111)": {"specific_resistance_fOhm_m2": {"r²SCAN": 0.305, "PBEsol": 0.303, "LAK": 0.311}, "work_of_separation_J_m2": {"r²SCAN": 2.79, "PBEsol": 2.99, "RPBE": 1.94}}}, "bonds_and_charges_in_r²SCAN": {"C": {"its_atoms": {"C": {"atoms": 2, "mean_bader_charge_e": -1.54}}, "their_neighbours": {"C-C": {"shortest_A": 2.83}, "C-Mo": {"shortest_A": 2.0, "within_2.65_A": {"for_each_atom": 6.0, "mean_A": 2.1}}}, "the_leads'_atoms_that_it_touches_beyond_that_range": {"Mo": {"atoms": 10, "mean_bader_charge_e": 0.3}}}, "the leads' deeper relaxed planes": {"lower Mo": {"Mo": {"atoms": 16, "mean_bader_charge_e": 0.01}}, "upper Mo": {"Mo": {"atoms": 16, "mean_bader_charge_e": 0.01}}}, "net_bader_charge_e_per_nm2": {"C": -5.5}}, "notes": ["From the bottom up, the repeat's layers of atoms around the C are 8 Mo / 8 Mo / 2 C / 8 Mo / 8 Mo, with 2.3, 1.2, 1.2 and 2.2 Å between their mean heights. The plane there that the fewest bonds between the leads' atoms cross has 87% as many as in the lower crystal, counting a bond as fading from 2.81 to 3.14 Å."], "structure": {"about": "The relaxed slab. Its first 16 atoms and its next 16 are perfect crystal, which the lower and the upper lead continue.", "cell_A": [[7.7178, 0.0, 0.0], [2.5726, 7.2764, 0.0], [0.0, 0.0, 34.0]], "atoms_A": [["Mo", 5.145, 3.638, 8.728], ["Mo", 5.145, 6.367, 8.728], ["Mo", 2.573, 1.819, 8.728], ["Mo", 2.573, 4.548, 8.728], ["Mo", 0.0, 0.0, 8.728], ["Mo", 7.718, 2.729, 8.728], ["Mo", 7.718, 5.457, 8.728], ["Mo", 5.145, 0.91, 8.728], ["Mo", 6.432, 4.548, 6.5], ["Mo", 3.859, 0.0, 6.5], ["Mo", 3.859, 2.729, 6.5], ["Mo", 3.859, 5.457, 6.5], ["Mo", 1.286, 0.91, 6.5], ["Mo", 1.286, 3.638, 6.5], ["Mo", 9.004, 6.367, 6.5], ["Mo", 6.432, 1.819, 6.5], ["Mo", 4.084, 2.448, 24.539], ["Mo", 6.657, 6.996, 24.539], ["Mo", 6.657, 4.267, 24.539], ["Mo", 6.657, 1.538, 24.539], ["Mo", 9.229, 6.086, 24.539], ["Mo", 1.512, 3.357, 24.539], ["Mo", 1.512, 0.629, 24.539], ["Mo", 4.084, 5.177, 24.539], ["Mo", 5.37, 3.357, 26.767], ["Mo", 5.37, 0.629, 26.767], ["Mo", 7.943, 5.177, 26.767], ["Mo", 7.943, 2.448, 26.767], ["Mo", 2.798, 6.996, 26.767], ["Mo", 2.798, 4.267, 26.767], ["Mo", 2.798, 1.538, 26.767], ["Mo", 5.37, 6.086, 26.767], ["Mo", 1.37, 0.866, 15.487], ["Mo", 1.301, 3.57, 15.502], ["Mo", 8.995, 6.307, 15.458], ["Mo", 6.537, 1.759, 15.524], ["Mo", 6.274, 4.644, 15.318], ["Mo", 6.496, 7.256, 15.465], ["Mo", 3.932, 2.704, 15.49], ["Mo", 3.731, 5.583, 15.235], ["Mo", 2.583, 1.805, 13.221], ["Mo", 2.565, 4.529, 13.155], ["Mo", 7.701, 0.036, 13.162], ["Mo", 7.725, 2.718, 13.216], ["Mo", 7.731, 5.445, 13.195], ["Mo", 5.16, 0.902, 13.219], ["Mo", 5.136, 3.615, 13.176], ["Mo", 5.147, 6.405, 13.134], ["Mo", 3.859, 2.716, 10.954], ["Mo", 3.858, 5.458, 10.952], ["Mo", 1.278, 0.919, 10.957], ["Mo", 1.287, 3.629, 10.957], ["Mo", 9.002, 6.368, 10.956], ["Mo", 6.429, 1.821, 10.957], ["Mo", 6.434, 4.544, 10.958], ["Mo", 3.865, 0.001, 10.955], ["Mo", 2.715, 7.039, 17.781], ["Mo", 2.784, 4.334, 17.766], ["Mo", 2.808, 1.598, 17.811], ["Mo", 5.266, 6.146, 17.744], ["Mo", 5.528, 3.261, 17.95], ["Mo", 5.306, 0.649, 17.803], ["Mo", 7.87, 5.201, 17.778], ["Mo", 8.071, 2.322, 18.033], ["Mo", 1.528, 0.593, 20.106], ["Mo", 4.077, 5.186, 20.053], ["Mo", 4.071, 2.46, 20.073], ["Mo", 6.642, 7.002, 20.049], ["Mo", 6.666, 4.29, 20.092], ["Mo", 6.655, 1.499, 20.134], ["Mo", 9.219, 6.1, 20.047], ["Mo", 1.519, 3.376, 20.113], ["Mo", 2.8, 1.537, 22.312], ["Mo", 5.373, 6.084, 22.311], ["Mo", 5.368, 3.361, 22.31], ["Mo", 5.365, 0.628, 22.312], ["Mo", 7.943, 5.189, 22.314], ["Mo", 7.945, 2.447, 22.316], ["Mo", 2.806, 6.986, 22.311], ["Mo", 2.798, 4.276, 22.311], ["C", 4.566, 4.428, 16.637], ["C", 7.237, 3.477, 16.631]]}, "run_times": ["r²SCAN relaxation of a bulk crystal, in our DFT code (1 atoms): 4 s on 8 vCPUs (AMD EPYC).", "r²SCAN relaxation of the bulk crystals on their common plane lattice, in our DFT code (1 atoms): 9 s on 16 vCPUs (AMD EPYC).", "search for the stack's forms with the learned potentials PET-MAD-XS and PET-MAD, 4 runs (82 atoms): 504 to 770 s each on 16 vCPUs (AMD EPYC).", "r²SCAN relaxation of the stack, in our DFT code, 10 runs (81 to 82 atoms): 15 to 20 s each on one H200.", "r²SCAN single point of a strained bulk crystal, in our DFT code (1 atoms): 15 s on 16 vCPUs (AMD EPYC).", "r²SCAN single point, in our DFT code, 5 runs (40 to 82 atoms): 21 to 35 s each on one H200.", "search for the weakest cut with the learned potentials PET-MAD-XS and PET-MAD, 2 runs (82 atoms): 87 to 91 s each on 16 vCPUs (AMD EPYC, Intel Xeon).", "r²SCAN relaxation of one of the parted halves, in our DFT code, 10 runs (40 to 42 atoms): 46 to 128 s each on 16 vCPUs (AMD EPYC).", "r²SCAN relaxation of one of the parted halves, in our DFT code, 2 runs (40 atoms): 7 to 8 s each on one H200.", "PBEsol relaxation of a bulk crystal, in our DFT code (1 atoms): 6 s on 8 vCPUs (AMD EPYC).", "PBEsol single point, in our DFT code, 3 runs (40 to 82 atoms): 13 to 19 s each on one H200.", "RPBE relaxation of a bulk crystal, in our DFT code (1 atoms): 6 s on 8 vCPUs (AMD EPYC).", "RPBE single point, in our DFT code, 3 runs (40 to 82 atoms): 13 to 21 s each on one H200.", "r²SCAN transmission in our DFT code, 3 runs (162 atoms): 66 to 67 s each on one H200.", "PBEsol transmission in our DFT code (162 atoms): 62 s on one H200.", "LAK transmission in our DFT code (162 atoms): 98 s on one H200."]}